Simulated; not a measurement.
{"formula": "Ni2SnSe3", "space_group": "R-3m", "property": "orbital make-up of the electronic states", "method": {"name": "r²SCAN+rVV10, with Löwdin's projections of the states", "program": "our DFT code", "known_error": "In our tests on 61 crystals, our DFT code and VASP agreed within 0.05 eV on a centre and 1 point on a share nine times in ten, but another choice of orbitals often changes a share by 10 to 60% of itself, and typically moves a centre by 0.1 eV, or by 0.3 for an early metal's d and 0.7 for a metal's p."}, "notes": ["Our DFT code projects the states on free atoms' orbitals, made orthogonal by Löwdin's method, and our own script averages over energy, so counts and shares are approximate.", "A shell's centre is the mean energy of the middle 80% of its filled states, over all its element's atoms, and its marks are the means around their 10% and 90% points. Its count includes its share of the bonds, so a formally empty shell has one too.", "Energies are from the Fermi level, and states are counted down to −12 eV, or −17 for Sn 5s, Sn 5p and Se 4p. A shell may have gaps between its marks, so its centre is a mean and needn't be a level. Weight in a distant band can pull a mark far out, and the centre too.", "Densities of states are of both spins, and are converged to about 5%, except beside narrow peaks and in dips. Those at the Fermi level are averaged over about 0.1 eV, so beside a steep edge they take in its tail.", "The rest of the states lies in shells that aren't named, such as most elements' outer s, or in no orbital, as between the atoms. Most metals' empty p shells aren't projected on, so their neighbours' counts and shares take in part of that weight.", "These states are calculated without spin–orbit coupling, which would split Se 4p and Sn 5p."], "caution": "The crystal's structure or ground state is in some doubt; see the notes after the results.", "values": {"filled_shells": {"Ni 3d": {"electrons_per_atom": 8.7, "centre_eV": -2.64, "lower_mark_eV": -4.5, "upper_mark_eV": -1.5}, "Sn 5s": {"electrons_per_atom": 1.9, "centre_eV": -7.03, "lower_mark_eV": -8.5, "upper_mark_eV": -2.1}, "Sn 5p": {"electrons_per_atom": 2.0, "centre_eV": null, "lower_mark_eV": null, "upper_mark_eV": -0.6}, "Se 4p": {"electrons_per_atom": 4.4, "centre_eV": -4.0, "lower_mark_eV": -6.5, "upper_mark_eV": -1.4}}, "states_at_the_fermi_level_per_eV_per_atom": 0.42, "mean_states_per_eV_per_atom_in_ranges_from_the_fermi_level": {"−1.5 to 0 eV": 0.46, "−0.3 to 0 eV": 0.3, "0 to 0.3 eV": 0.57, "0 to 1.5 eV": 0.61}, "shares_at_the_fermi_level_percent": {"Ni 3d": 36, "Se 4p": 34, "Sn 5p": 20, "Sn 5s": 1, "the rest": 8}, "states_at_the_fermi_level_per_eV_per_atom_of_its_element": {"Ni 3d": 0.46, "Sn 5s": 0.037, "Sn 5p": 0.5, "Se 4p": 0.29}}, "structure": {"cell": {"a": 6.91, "c": 16.753}, "sites": [["Ni", "3a", 0, 0, 0], ["Ni", "9e", 0.5, 0, 0], ["Sn", "6c", 0, 0, 0.2244], ["Se", "18h", 0.1659, 0.8341, 0.5914]], "relaxed_in": "r²SCAN+rVV10", "starting_structure": "a calculated one from the Alexandria database"}, "ground_state": {"method": "r²SCAN+rVV10", "program": "our DFT code", "energy_above_hull_meV_per_atom": 94, "magnetic_order": "none"}, "notes_on_the_results": {"notes": ["Part of Sn 5p lies far down, among the s bands, which pull its lower mark down to −9.7 eV, and can pull its centre too, which comes out at −3.59 eV, so neither is given as a value.", "Within 1.5 eV of the Fermi level the density of states, per eV and atom and averaged over about 0.1 eV, is highest (1.02) at −1.20 eV. Within 1.5 eV of the Fermi level it is lowest (0.011) at −0.70 eV.", "The remaining notes are on the crystal's structure and ground state.", "Another structure of this formula, one from Alexandria in space group P-3m1, lies 61 meV per atom below the crystal."]}, "run_times": {"this_property": ["Our DFT code, r²SCAN+rVV10 single point with density of states (12 atoms, 7×7×7 k-mesh, 12×12×12 k-mesh for the density of states): 20 s on 16 vCPUs (AMD EPYC)."]}}